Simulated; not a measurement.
{"formula": "Ti2V2Ni", "space_group": "I4/mmm", "property": "Bader charges", "method": {"name": "r²SCAN, with Bader's analysis of the density", "program": "our DFT code", "known_error": "In our tests on over 100 crystals, our DFT code's and VASP's mean charges of an element differed by 0.01 e in the median, and by about 0.3 e at most, in perchlorates, where our DFT code's match a calculation with all the electrons."}, "notes": ["A Bader charge is not an oxidation state: in a salt it's usually smaller, and in an alloy it also counts how the atoms share the space.", "Our own script averages the atoms' charges, and gives any maximum of the density on a bond between two like atoms of a non-metal or metalloid to those atoms.", "Electrons between the atoms, as in an electride, count as an atom's unless the density has a maximum there."], "caution": "The crystal's structure or ground state is in some doubt; see the notes after the results.", "structure": {"cell": {"a": 3.049, "c": 15.095}, "sites": [["Ti", "4e", 0, 0, 0.4016], ["V", "4e", 0, 0, 0.2044], ["Ni", "2a", 0, 0, 0]], "relaxed_in": "r²SCAN", "starting_structure": "a calculated one from the Alexandria database"}, "values": {"mean_charges_e": {"Ti": 1.01, "V": -0.28, "Ni": -1.47}, "mean_basin_volumes_Å3": {"Ti": 11.3, "V": 14.8, "Ni": 17.9}}, "ground_state": {"method": "r²SCAN", "program": "our DFT code", "energy_above_hull_meV_per_atom": 0, "magnetic_order": "antiferromagnetic", "kind_of_order_is_decided_in_this_method": false}, "notes_on_the_results": {"notes": ["The remaining notes are on the crystal's structure and ground state.", "The magnetic order is undecided, since the lowest states are too close to rank with confidence. DFT often gives a metal weak moments that the real one lacks, so this one's may not be real.", "In its magnetic order, a distortion strains the crystal by up to 1.0%, which is averaged out in the structure that is given."]}, "run_times": {"this_property": ["Our DFT code, r²SCAN single point with Bader charges (10 atoms, 800 k-points, spin-polarised): 45 s on 16 vCPUs (AMD EPYC)."]}}